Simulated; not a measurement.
{"formula": "Cs2AgBiBr6", "space_group": "Fm-3m", "property": "the elastic constants, and the bulk, shear and Young's moduli", "method": {"name": "small strains, starting from the crystal as relaxed in revPBE+D3", "program": "our DFT code", "run_in": "revPBE+D3", "as_run": ["Our DFT code strained the relaxed crystal, in revPBE+D3."], "in_general": "The cell is strained slightly along each independent direction, its atoms are relaxed, and the elastic constants are read from the stresses, in the ground state's own method and magnetic order. The moduli are Hill's means for a dense polycrystal at 0 K. They say how a perfect crystal gives at first, and nothing of when it yields or breaks. Our DFT code, VASP or ABINIT gives the forces and stresses, and our own scripts fit the constants to them. Outside our DFT code they also relax the atoms, and they correct VASP's stress for its cutoff."}, "notes": ["Our DFT code strained the relaxed crystal, in revPBE+D3."], "structure": {"cell": {"a": 11.363}, "sites": [["Cs", "8c", 0.25, 0.25, 0.25], ["Ag", "4a", 0, 0, 0], ["Bi", "4b", 0.5, 0.5, 0.5], ["Br", "24e", 0.248, 0, 0]], "relaxed_in": "revPBE+D3", "starting_structure": "a calculated one from the Materials Project"}, "values": {"bulk_modulus_in_GPa": 22, "shear_modulus_in_GPa": 9, "Young's_modulus_in_GPa": 24}, "notes_on_the_results": {"notes": ["Elastic constants in GPa (atoms relaxed under strains of about 1%): C₁₁ = 38.1, C₁₂ = 14.5, C₄₄ = 7.5.", "A polycrystal, by Hill's mean: bulk modulus 22.4 GPa, shear modulus 9.0 GPa, Young's modulus 23.8 GPa, Poisson's ratio 0.32."]}, "run_times": {"this_calculation": ["Our DFT code, revPBE+D3 relaxation in a fixed cell for the elastic constants, 3 runs (10 atoms, 4×4×4 k-mesh): from 19 s (2 steps) to 88 s (4 steps) on 4 vCPUs (Intel Xeon), summing to 2.9 min."]}}